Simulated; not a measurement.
{"formula": "YCu", "space_group": "Pm-3m", "property": "relaxed structure and ground state", "method": {"name": "LAK", "program": "VASP 6.6.1", "in_general": "The crystal is relaxed with density functional theory in VASP, a plane-wave PAW code, using LAK, a meta-GGA functional, with spin. DFT starts from a learned potential's guess (PET-MAD or PET-OMat) where that lies near the starting structure, and from the starting structure too where the guess goes far. A few collinear magnetic orders are tried wherever a moment survives, and the relaxation keeps the starting symmetry unless such an order lowers it. All this is at 0 K, for perfectly ordered crystals, without zero-point energy, spin–orbit coupling, a Hubbard U or long-range dispersion forces. VASP gives the energies, forces and stresses, and our own optimiser moves the atoms and the cell, with the stress corrected for the finite cutoff."}, "values": {"volume_Å3_per_atom": 21.97, "density_g_per_cm3": 5.76, "formation_energy_eV_per_atom": -0.193, "band_gap_eV": 0.0, "magnetic_order": "none"}, "structure": {"cell": {"a": 3.529}, "sites": [["Y", "1a", 0, 0, 0], ["Cu", "1b", 0.5, 0.5, 0.5]], "relaxed_in": "LAK", "starting_structure": "a calculated one from the Materials Project", "before_relaxation": {"space_group": "Pm-3m", "cell": {"a": 3.458}, "sites": [["Y", "1a", 0, 0, 0], ["Cu", "1b", 0.5, 0.5, 0.5]]}}, "notes_on_the_results": {"notes": ["Relaxed YCu: space group Pm-3m, 2 atoms in the primitive cell, 21.97 Å³ per atom, 5.76 g/cm³", "Neighbours: Y has 8 Cu at 3.06 Å and 6 Y at 3.53 Å. Cu has 8 Y at 3.06 Å and 6 Cu at 3.53 Å.", "Formation energy: −0.193 eV per atom, from hcp Y (space group P6_3/mmc, ferromagnetic in LAK, unlike the real metal) and fcc Cu (space group Fm-3m).", "Magnetism: no moments. No lower state came from starting with parallel spins.", "Band gap (LAK): none, so it is a metal. The density of states at the Fermi level, averaged over about 0.1 eV, is 0.56 per eV per atom."]}, "run_times": {"this_calculation": ["VASP, LAK single point, 3 runs (2 atoms, light settings): from 23 s (108 k-points, spin-polarised) to 42 s (11×11×11 k-mesh, spin-polarised) on 4 vCPUs (Intel Xeon), summing to 88 s.", "The learned potential PET-OMat, finite-difference Hessian to precondition DFT's relaxation, 2 runs (2 atoms): 9 to 10 s each on 4 vCPUs.", "VASP, LAK relaxation, 2 runs (2 atoms, 3 steps): 96 s (1,024 k-points) and 2.7 min (2,916 k-points) on 4 vCPUs (Intel Xeon).", "VASP, LAK single point with band energies (2 atoms, 11×11×11 k-mesh, bands at 118 k-points): 79 s on 4 vCPUs (Intel Xeon).", "Together these used 29 vCPU-minutes."]}}